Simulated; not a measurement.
{"formula": "La3Tl", "space_group": "Pm-3m", "property": "a calculation that gave no result", "of": {"calculation": "magnetocrystalline anisotropy", "settings": {"functional": "r2SCAN", "self-consistent": false}}, "method": {"name": "magnetocrystalline anisotropy, for the crystal as relaxed in r²SCAN", "program": "dft"}, "caution": "The crystal's structure or ground state is in some doubt; see the notes after the results.", "structure": {"cell": {"a": 5.077}, "sites": [["La", "3c", 0, 0.5, 0.5], ["Tl", "1a", 0, 0, 0]], "relaxed_in": "r²SCAN", "starting_structure": "a measured one from the Crystallography Open Database"}, "ground_state": {"method": "r²SCAN", "program": "dft", "energy_above_hull_meV_per_atom": 3, "magnetic_order": "ferromagnetic", "kind_of_order_is_decided_in_this_method": false}, "notes_on_the_results": {"notes": ["No orbital moments are given, since the spins' response to spin–orbit coupling could not be solved. By its cubic symmetry the crystal has no anisotropy of second order.", "The remaining notes are on the crystal's structure and ground state.", "The magnetic order is undecided, since the lowest states are too close to rank with confidence. DFT often gives a metal weak moments that the real one lacks, so this one's may not be real."]}, "run_times": {"this_calculation": ["r²SCAN single point with force-theorem magnetic anisotropy, stopped by an error (4 atoms, 500 k-points, spin-polarised): 11 s on 16 vCPUs (AMD EPYC)."]}}